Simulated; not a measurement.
{"formula": "NaPbBiS3", "space_group": "P2_1/m", "property": "band gap", "method": {"name": "HSE06, without phonons or spin–orbit coupling, but for the values that name the coupling", "program": "dft", "known_error": "In our tests on 56 compounds of Tl, Pb or Bi, HSE06 without spin–orbit coupling missed the measured gap by 0.5 eV on average, and was usually too wide."}, "notes": ["The change that spin–orbit coupling makes to the gap is from HSE06 made self-consistent with it.", "In our tests on 16 gaps under 4 eV, HSE06 with the coupling was 0.2 eV narrower than measured on average, and it can be 1 eV narrower in an ionic crystal.", "Coordinates of k are in the reciprocal axes of the conventional cell.", "The remaining notes are on the crystal's structure and ground state.", "The ground state's two gaps alone don't show whether spin–orbit coupling has inverted the bands."], "values": {"band_gap_eV": 1.66, "gap_type": "indirect", "valence_top_at": "zone-boundary point k = (0.5, 0, 0)", "conduction_bottom_at": "Γ", "least_direct_gap_eV": 1.8, "least_direct_gap_at": "Γ", "band_gap_with_spin_orbit_eV": 1.12, "least_direct_gap_with_spin_orbit_eV": 1.24}, "structure": {"cell": {"a": 7.139, "b": 4.072, "c": 10.129, "beta": 90.4}, "sites": [["Na", "2e", 0.2504, 0.25, 0.501], ["Pb", "2e", 0.5795, 0.25, 0.1775], ["Bi", "2e", 0.9144, 0.25, 0.8217], ["S", "2e", 0.2316, 0.25, 0.0073], ["S", "2e", 0.5938, 0.25, 0.668], ["S", "2e", 0.9242, 0.25, 0.3303]], "relaxed_in": "r²SCAN+rVV10", "starting_structure": "a calculated one from the Alexandria database"}, "ground_state": {"method": "r²SCAN+rVV10", "program": "dft", "energy_above_hull_meV_per_atom": 12, "band_gap_eV": 1.35, "band_gap_with_spin_orbit_eV": 0.83, "magnetic_order": "none"}, "run_times": {"this_property": ["HSE06 single point with band energies, 3 runs (12 atoms): from 13 s (18 k-points, bands at 7 k-points) to 32 s (36 k-points, bands at 5 k-points) on 16 vCPUs, summing to 63 s.", "HSE06+SOC single point with band energies (12 atoms, 36 k-points, bands at 1 k-point): 92 s on 32 vCPUs (Intel Xeon).", "Together these used 66 vCPU-minutes."]}}